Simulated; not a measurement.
{"formula": "BiF3", "space_group": "P-3c1", "property": "pair of antisites", "of": {"defect": "Bi and F on each other's sites", "charge": 0}, "method": {"name": "r²SCAN supercell, relaxed in a fixed cell", "program": "dft", "known_error": "It wasn't checked against measurement; in our tests larger cells changed it by up to 0.52 eV, and may change it by more where the two atoms aren't neighbours or leave their sites."}, "notes": ["Only the neutral defect was calculated, though in a crystal with a gap a charged one may cost less.", "An element's sites are numbered in the order in which the structure lists them.", "The values leave out spin–orbit coupling.", "The remaining notes are on the crystal's structure and ground state.", "Without spin–orbit coupling, the gap in r²SCAN of a compound of Pb, Bi or Po can be far wider than the real one, as it is in PbTe and Bi₂Te₃.", "With spin–orbit coupling a gap in r²SCAN is usually too narrow, so it needn't be nearer the real one than the gap without."], "caution": "The crystal's structure or ground state is in some doubt; see the notes after the results.", "values": {"energy_to_exchange_two_nearby_atoms_eV": null}, "structure": {"cell": {"a": 7.042, "c": 7.173}, "sites": [["Bi", "6f", 0.3456, 0, 0.25], ["F", "2a", 0, 0, 0.25], ["F", "4d", "1/3", "2/3", 0.1811], ["F", "12g", 0.0644, 0.3749, 0.9203]], "relaxed_in": "r²SCAN", "starting_structure": "a calculated one from the Materials Cloud three-dimensional crystals database, as copied in the data set Massive Atomic Diversity"}, "ground_state": {"method": "r²SCAN", "program": "dft", "energy_above_hull_meV_per_atom": 11, "magnetic_order": "none"}, "notes_on_the_results": {"notes": ["Its energy isn't settled. Of the 17 atoms over 5.0 Å away, it moves 1 by more than the 0.5 Å that is allowed. The largest such move is F's 0.52 Å, so the supercell may be too small for it, or the crystal unstable. The crystal itself has a lower form, into which the defect lets it relax. With both atoms back on their own sites, the supercell of 72 atoms relaxes to 5 meV per atom under the crystal, or 0.39 eV in all. There F has moved furthest, by 0.45 Å, and to within 0.1 Å the space group is P6_3cm. In a supercell of 72 atoms that repeats every 10.1 Å, the calculation gave 3.10 eV for the exchange of Bi–F2 (2.36 Å). The swap is set against the supercell relaxed without it, which lies 0.39 eV under the undistorted crystal. A lone swap's energy in this crystal may be very different, so nothing here counts as a value. Bi–F3 (2.40 Å), Bi–F3 (2.42 Å), Bi–F3 (2.54 Å), Bi–F1 (2.43 Å), Bi–F1 (4.33 Å), Bi–F2 (3.86 Å), Bi–F3 (3.03 Å) and Bi–F1 (4.61 Å) don't count, since on relaxing one of the two atoms goes back to its own site. But the exchange of Bi–F3 (3.03 Å) then leaves another defect, with an atom of F 1.4 Å from the nearest F site. That takes only about 0.9 eV, on the relaxation's k-points and with no further check, so the crystal may disorder more easily than its swap suggests.", "The remaining notes are on the crystal's structure and ground state.", "The crystal lies 11 meV per atom above another structure of this formula, in space group Pnma."]}, "run_times": {"this_property": ["The learned potential PET-OMat, relaxations of a supercell with an antisite pair, 2 runs (72 atoms): 93 s (5 defect positions) and 2.0 min (4 defect positions) on 16 vCPUs (AMD EPYC).", "r²SCAN relaxation in a fixed cell, 10 runs (72 atoms, 9 k-points): from 55 s (7 steps) to 3.4 min (38 steps) on 16 vCPUs (AMD EPYC), summing to 21 min.", "r²SCAN single point, 20 runs (72 atoms): from 29 s (9 k-points, spin-polarised) to 51 s (3×3×3 k-mesh) on 16 vCPUs (AMD EPYC), summing to 12 min.", "r²SCAN single point (24 atoms, 81 k-points): 13 s on 4 vCPUs (AMD EPYC).", "Together these used 9.9 vCPU-hours.", "Its runs, timed or not, include those on the perfect crystal."]}}